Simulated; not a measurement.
{"formula": "Ag2BeSiSe4", "space_group": "I-4", "property": "surface energy and band edges", "of": {"face": "(1 0 1)", "terminations": ["half a plane of Ag, with Se at 0.91 Å and Be at 1.28 Å beneath it as cut", "half a plane of Ag, with Se at 0.62 Å beneath it as cut"]}, "method": {"name": "r²SCAN on a slab", "program": "dft"}, "notes": ["The cut leaves half of one plane on each side, and a face that ends in a whole plane can have very different values.", "The cut breaks 8.6 Ag–Se (2.65 to 2.67 Å) and 2.9 Be–Se (2.24 Å) bonds per nm², for the two new faces together.", "The slab's two sides differ, so its energy and stress are their means, and any pair of numbers is in the order of the terminations.", "The slab is bare and stoichiometric. A learned potential (PET-OMat) chose its cut.", "The remaining notes are on the crystal's structure and ground state.", "r²SCAN puts Cu's and Ag's filled d levels too high, so such a compound's gap is typically 0.6 to 1.1 eV too narrow, and can close."], "caution": "Some of these results are doubtful; see the notes after them.", "values": {"mean_surface_energy_J_per_m2": null, "ionisation_energy_eV": null, "electron_affinity_eV": null}, "structure": {"cell": {"a": 5.907, "c": 10.243}, "sites": [["Ag", "2a", 0, 0, 0], ["Ag", "2c", 0, 0.5, 0.25], ["Be", "2b", 0, 0, 0.5], ["Si", "2d", 0, 0.5, 0.75], ["Se", "8g", 0.1946, 0.2484, 0.6219]], "relaxed_in": "r²SCAN", "starting_structure": "a calculated one from the Alexandria database", "slab": {"atoms": 64, "thickness_A": 20.5, "surface_cell": {"a": 6.61, "b": 10.65, "gamma": 97.2}}}, "ground_state": {"method": "r²SCAN", "program": "dft", "energy_above_hull_meV_per_atom": 17, "magnetic_order": "none"}, "notes_on_the_results": {"notes": ["As cut, the slab has an electric field inside, from a polar cut or from charge that passes between its sides, and it wasn't relaxed. Another termination of this face needn't have one. Such a field tilts a slab's levels, and makes its energy depend on its thickness. So its figures are unreliable, and none is given as a value."], "on_the_method": {"known_error": "None applies, since it gives no value."}}, "run_times": {"this_property": ["The learned potential PET-OMat, first guess at the structure, which DFT may not use (8 atoms): 16 s on 4 vCPUs (AMD EPYC).", "The learned potential PET-OMat, screening and relaxations of candidate slabs, 4 runs (at most 128 atoms): from 64 s (1 face) to 10 min (14 faces) on 16 vCPUs (AMD EPYC), summing to 15 min.", "r²SCAN single point, 24 runs: from 27 s (48 atoms, 6 k-points, cell with vacuum) to 5.7 min (96 atoms, 30 k-points, cell with vacuum) on 16 vCPUs (AMD EPYC), summing to 39 min.", "r²SCAN single point, 7 runs: from 16 s (8 atoms, 96 k-points) to 29 s (16 atoms, 36 k-points) on 4 vCPUs (AMD EPYC), summing to 2.5 min.", "r²SCAN relaxation in a fixed cell, 4 runs (cell with vacuum): from 67 s (48 atoms, 6 k-points, 7 steps) to 2.0 min (80 atoms, 4 k-points, 9 steps) on 16 vCPUs (AMD EPYC), summing to 6.3 min.", "r²SCAN single point with band energies, 2 runs (cell with vacuum): 3.3 min (80 atoms, 6 k-points, bands at 14 k-points) and 4.3 min (64 atoms, 8 k-points, bands at 22 k-points) on 16 vCPUs (AMD EPYC).", "r²SCAN single point with band energies (8 atoms, 4×4×4 k-mesh, bands at 1 k-point): 10 s on 4 vCPUs (AMD EPYC).", "HSE06 single point with band energies (8 atoms, 4×4×4 k-mesh, bands at 2 k-points): 20 s on 16 vCPUs (AMD EPYC).", "HSE06 single point, 2 runs (48 atoms, cell with vacuum): 59 min (4 k-points) and 65 min (6 k-points) on 16 vCPUs (AMD EPYC).", "Together these used 51 vCPU-hours.", "These runs were for 7 cuts of its faces together."]}}